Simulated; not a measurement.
{"formula": "MgCdZn2S4", "space_group": "I-42m", "property": "electric field gradients and quadrupole couplings", "method": {"name": "r²SCAN", "program": "dft", "known_error": "In our tests on 74 crystals, 83 quadrupole couplings of various elements lay typically 10% from the measured ones, and within 25% four times in five, though small ones can be far off."}, "notes": ["The gradients are for atoms at rest. Vzz is the tensor's principal value of largest size. A coupling is the size of eQVzz/h, for the isotope's tabulated quadrupole moment Q (Stone, IAEA, INDC(NDS)-0833, 2021).", "The remaining notes are on the crystal's structure and ground state.", "The gap in r²SCAN is typically 20 to 30% too narrow, by our tests."], "values": {"sites": {"Mg": {"Vzz_1e21_V_per_m2": -0.7, "asymmetry": 0.0, "isotope": "25Mg", "quadrupole_coupling_size_MHz": 3.38, "highest_NQR_line_MHz": 1.01}, "Cd": {"Vzz_1e21_V_per_m2": -2.05, "asymmetry": 0.0}, "Zn": {"Vzz_1e21_V_per_m2": 1.14, "asymmetry": 0.0, "Vzz_axis": "along c", "isotope": "67Zn", "quadrupole_coupling_size_MHz": 3.35, "highest_NQR_line_MHz": 1.01}, "S": {"Vzz_1e21_V_per_m2": -4.25, "asymmetry": 0.33, "isotope": "33S", "quadrupole_coupling_size_MHz": 7.13, "highest_NQR_line_MHz": 3.63}}}, "structure": {"cell": {"a": 5.55, "c": 11.26}, "sites": [["Mg", "2a", 0, 0, 0], ["Cd", "2b", 0, 0, 0.5], ["Zn", "4d", 0, 0.5, 0.25], ["S", "8i", 0.2425, 0.2425, 0.1347]], "relaxed_in": "r²SCAN", "starting_structure": "a calculated one from the Alexandria database"}, "ground_state": {"method": "r²SCAN", "program": "dft", "energy_above_hull_meV_per_atom": 25, "magnetic_order": "none"}, "run_times": {"this_property": ["r²SCAN single point with electric field gradients (8 atoms, 245 k-points): 4 s on 4 vCPUs (AMD EPYC)."]}}